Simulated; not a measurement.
{"formula": "KCl", "space_group": "Fm-3m", "property": "band gap", "method": {"name": "HSE06, without phonons or spin–orbit coupling, but for the values that name the coupling", "program": "dft"}, "caution": "The crystal's structure or ground state is in some doubt; see the notes after the results.", "values": {"band_gap_eV": 6.6, "gap_type": "direct", "valence_top_at": "Γ", "conduction_bottom_at": "Γ", "least_direct_gap_eV": 6.6, "band_gap_with_spin_orbit_eV": 6.56}, "measured": ["The measured band gap is 8.7 eV, at an unstated temperature, taken here to be of the form with space group Fm-3m (quoted by Aguado et al., arXiv:cond-mat/9809176, 1998).", "The measured optical gap is 7.8 eV, at an unstated temperature, from the lowest absorption peak, taken here to be of the form with space group Fm-3m (quoted by Onishi and Fu, arXiv:2406.06783, 2024).", "A measured gap includes the effects of vibrations and of spin–orbit coupling, which usually narrow it, and an optical one is lower again by the exciton's binding. Where the gap is indirect, a value that isn't said to be direct or indirect may be the lowest direct gap.", "A measured optical gap includes the effect of vibrations, which usually narrow it, by as much as 1 eV in the widest gaps. The exciton's binding lowers it too, and only some calculations include that. It can lie above a calculated one where the gap is indirect or forbidden, or where it is read from a Tauc plot, which depends on the kind of transition that is assumed.", "Measured: band gap 8.1 eV (threshold of recombination-luminescence excitation).", "Measured: band gap 8.7 eV.", "Measured: band gap 8.7 eV (single crystal, direct).", "Measured: band gap 8.4 eV (rocksalt).", "Measured: band gap 8.5 eV."], "structure": {"cell": {"a": 6.235}, "sites": [["K", "4a", 0, 0, 0], ["Cl", "4b", 0.5, 0.5, 0.5]], "relaxed_in": "r²SCAN+rVV10", "starting_structure": "a measured one from the Crystallography Open Database"}, "ground_state": {"method": "r²SCAN+rVV10", "program": "dft", "energy_above_hull_meV_per_atom": 0, "band_gap_eV": 5.82, "magnetic_order": "none"}, "notes_on_the_results": {"notes": ["The gap with spin–orbit coupling is HSE06's, less the 0.04 eV that the coupling takes from the gap in r²SCAN on this structure.", "The remaining notes are on the crystal's structure and ground state.", "Learned potentials relaxed some other structures of this formula and put them higher, and DFT didn't calculate them, so one may still be lower."], "on_the_method": {"known_error": "In our tests on 19 halides to which it gave over 6 eV, HSE06 was 2 eV narrower than the measured gap on average."}}, "run_times": {"this_property": ["HSE06 single point with band energies (2 atoms, 5×5×5 k-mesh, bands at 3 k-points): 5 s on 16 vCPUs (Intel Xeon).", "r²SCAN single point, 2 runs (2 atoms): 4 s (5×5×5 k-mesh) and 5 s (9×9×9 k-mesh) on 4 vCPUs (AMD EPYC).", "r²SCAN single point with band energies, 2 runs (2 atoms, 5×5×5 k-mesh): 4 s (bands at 45 k-points) and 4 s (bands at 2 k-points) on 4 vCPUs (AMD EPYC).", "r²SCAN+SOC single point with band energies (2 atoms, 5×5×5 k-mesh, with a search for the band edges over many further k-points): 5 s on 4 vCPUs (AMD EPYC).", "Together these used 2.8 vCPU-minutes.", "Of these, the runs added for a study of the band edges with spin–orbit coupling (methods run: r²SCAN, r²SCAN+SOC) used 88 vCPU-seconds.", "A calculation may also rest on runs that weren't added for it."]}}